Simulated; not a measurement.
{"formula": "Ca2GaNbO6", "space_group": "C2/m", "property": "surface energy and band edges", "of": {"face": "(1 1 0)", "termination": "half a plane of Ga, with O at 0.89 Å beneath it as cut"}, "method": {"name": "r²SCAN on a slab, with HSE06 for the band edges that are marked so", "program": "dft", "known_error": "In our tests on ten faces, ionisation energies were on average 0.4 eV off in HSE06 and 0.8 in r²SCAN, and up to 1.1 and 1.7 too low (MgO), and seven faces' affinities 0.3 and 0.4 eV off on average, and up to 0.9 and 1.2; the surface energy is untested."}, "notes": ["The band edges are the crystal's own, and leave out the face's states in the gap.", "The cut leaves half of one plane on each side, and a face that ends in a whole plane can have very different values.", "The slab is bare and stoichiometric. A learned potential (PET-OMat) chose its cut and starting positions, from which r²SCAN relaxed it, with its middle held. A reconstruction may have been missed.", "The remaining notes are on the crystal's structure and ground state.", "In a wide-gap oxide of Ti, V, Nb, Ta, Mo or W, the gap in r²SCAN is typically 0 to 15% below the measured edge of absorption, by our tests."], "caution": "Some of these results are doubtful; see the notes after them.", "values": {"surface_energy_J_per_m2": null, "ionisation_energy_eV": 5.92, "electron_affinity_eV": 1.91, "ionisation_energy_hse06_eV": 6.57, "electron_affinity_hse06_eV": 1.51, "gap_at_face_eV": 3.54, "filled_surface_states_above_valence_top_eV": 0.16, "empty_surface_states_below_conduction_bottom_eV": 0.3, "tensile_surface_stress_averaged_over_directions_N_per_m": -0.7, "outer_atoms_move_out_from_slab_middle_A": {"Ga": -0.66}}, "structure": {"cell": {"a": 9.423, "b": 5.478, "c": 5.475, "beta": 125.27}, "sites": [["Ca", "4i", 0.2511, 0, 0.7659], ["Ga", "2a", 0, 0, 0], ["Nb", "2d", 0, 0.5, 0.5], ["O", "4i", 0.2507, 0, 0.3411], ["O", "8j", 0.0492, 0.2491, 0.7998]], "relaxed_in": "r²SCAN", "starting_structure": "a calculated one from the Alexandria database", "slab": {"atoms": 100, "thickness_A": 22.3, "surface_cell": {"a": 5.47, "b": 9.44, "gamma": 90.2}}}, "ground_state": {"method": "r²SCAN", "program": "dft", "energy_above_hull_meV_per_atom": 18, "magnetic_order": "none"}, "notes_on_the_results": {"notes": ["Relaxed in a learned potential, the crystal would itself distort in this face's cell. That may have lowered the surface energy by up to 0.15 J/m², so it isn't given as a value. The slab's free planes may have distorted too, so its other values are less sure.", "The surface stress isn't converged with thickness: a thinner slab gives -1.6 N/m.", "The cut breaks 15.5 Ca–O (2.43 to 2.80 Å) and 11.6 Ga–O (1.97 to 1.99 Å) bonds per nm², besides 7.7 Ca–O (3.06 Å) contacts, for the two new faces together."]}, "run_times": {"this_property": ["The learned potential PET-OMat, first guess at the structure, which DFT may not use (10 atoms): 12 s on 4 vCPUs (Intel Xeon).", "The learned potential PET-OMat, screening and relaxations of candidate slabs, 3 runs (at most 128 atoms): from 2.0 min (1 face) to 9.2 min (12 faces) on 16 vCPUs, summing to 14 min.", "r²SCAN relaxation in a fixed cell, 8 runs (cell with vacuum): from 24 s (40 atoms, 9 k-points, 6 steps) to 64 s (60 atoms, 6 k-points, 6 steps) on 16 vCPUs (AMD EPYC), summing to 5.3 min.", "r²SCAN single point, 12 runs: from 6 s (20 atoms, 72 k-points) to 60 s (100 atoms, 12 k-points, cell with vacuum) on 16 vCPUs (AMD EPYC), summing to 5.0 min.", "r²SCAN single point, 2 runs: 10 s (10 atoms, 108 k-points) and 32 s (40 atoms, 6 k-points, cell with vacuum) on 4 vCPUs (AMD EPYC).", "r²SCAN single point with band energies, 4 runs (12 k-points, cell with vacuum): from 52 s (60 atoms, bands at 29 k-points) to 2.2 min (100 atoms, bands at 22 k-points) on 16 vCPUs (AMD EPYC), summing to 6.1 min.", "r²SCAN single point with band energies, 2 runs (10 atoms, bands at 1 k-point): 4 s (48 k-points) and 4 s (4×4×4 k-mesh) on 4 vCPUs (AMD EPYC).", "HSE06 single point with band energies (10 atoms, 48 k-points, bands at 5 k-points): 14 s on 16 vCPUs (AMD EPYC).", "HSE06 single point, 3 runs (6 k-points, cell with vacuum): from 44 s (40 atoms) to 1.8 min (60 atoms) on 16 vCPUs, summing to 3.5 min.", "Together these used 9.3 vCPU-hours.", "These runs were for 4 cuts of its faces together."]}}